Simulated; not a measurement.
{"formula": "GdTaO4", "space_group": "C2/c", "property": "phonon spectrum", "method": {"name": "harmonic phonons by finite displacements in r²SCAN", "program": "The DFT code for the forces and phonopy 4.13 for the interpolation, with our own scripts for the force constants and sums", "known_error": "In our tests of r²SCAN on magnetic insulators, mostly with a U, the highest optical frequency at Γ, without any longitudinal shift, was typically 1% from the measured one and at worst 35% (17 crystals), and the entropy, which lacks the spins' part, up to 22% too low (4)."}, "notes": ["The force constants are from frozen waves at 6 distinct wavevectors, on a superlattice that is at least 10 Å across.", "The LO–TO splitting is from Born charges and ε∞ found by perturbation theory with PBEsol, on the crystal as relaxed in PBEsol, so the longitudinal modes and the highest frequency are less sure than the rest.", "The optical frequencies at Γ are without the shift of the longitudinal modes.", "The sums over the modes are given whether or not the crystal survives to each temperature, and leave out anharmonicity, thermal expansion and the spins' part.", "An instability between the calculated wavevectors could be missed, as could a weak one to a uniform strain.", "The Debye temperature is that of a Debye spectrum with the same mean frequency, and can lie far from the usual one, which rests on the sound waves.", "The dispersion's lines are in the reciprocal axes of the conventional cell, and run from Γ up to the wave that doubles the primitive cell. A point with * is interpolated, which is least sure for the lowest branches, and can make a real mode imaginary. At ζ = 0 the longitudinal modes have their shift for that direction.", "Wavevectors q are in the reciprocal axes of the conventional cell.", "The values leave out spin–orbit coupling.", "The remaining notes are on the crystal's structure and ground state.", "In a wide-gap oxide of Ti, V, Nb, Ta, Mo or W, the gap in r²SCAN is typically 0 to 15% below the measured edge of absorption, by our tests.", "r²SCAN can choose the wrong magnetic order, or give one to a crystal that really has none."], "values": {"has_imaginary_modes": false, "highest_frequency_cm-1": 830, "optical_frequencies_at_gamma_cm-1": [105, 106, 126, 136, 154, 162, 168, 170, 178, 189, 193, 232, 256, 279, 316, 321, 332, 342, 359, 384, 415, 429, 436, 471, 536, 544, 633, 650, 652, 657, 689, 798, 815], "highest_longitudinal_frequency_at_gamma_cm-1": 825, "frequencies_at_zone_boundary_cm-1": {"q = (1, 0, 0)": [64, 69, 85, 95, 96, 130, 131, 134, 147, 148, 149, 175, 194, 207, 241, 261, 272, 290, 311, 341, 394, 408, 411, 424, 431, 439, 484, 513, 548, 652, 657, 686, 690, 705, 818, 826], "q = (1/2, 1/2, 0)": [71, 83, 102, 104, 112, 133, 136, 143, 151, 171, 177, 183, 195, 222, 226, 272, 273, 306, 316, 339, 371, 371, 409, 419, 438, 448, 470, 487, 612, 631, 634, 638, 710, 751, 811, 815], "q = (1/2, 1/2, 1/2)": [72, 92, 92, 110, 120, 126, 142, 149, 155, 163, 170, 173, 228, 238, 253, 270, 306, 317, 321, 342, 361, 370, 381, 427, 447, 454, 471, 482, 596, 604, 648, 651, 674, 790, 795, 830], "q = (1, 0, 1/2)": [83, 83, 98, 98, 116, 116, 123, 123, 174, 174, 197, 197, 228, 228, 246, 246, 325, 325, 348, 348, 355, 355, 408, 408, 457, 457, 472, 472, 601, 601, 641, 641, 723, 723, 812, 812], "q = (0, 0, 1/2)": [83, 83, 99, 99, 116, 116, 124, 124, 174, 174, 193, 193, 240, 240, 290, 290, 313, 313, 328, 328, 361, 361, 381, 381, 451, 451, 475, 475, 601, 601, 648, 648, 725, 725, 808, 808]}, "dispersion_cm-1": {"(ζ, 0, 0)": {"ζ = 0": [0, 0, 0, 105, 106, 126, 136, 156, 162, 168, 178, 189, 193, 217, 232, 256, 279, 316, 321, 342, 359, 373, 391, 415, 429, 436, 471, 536, 603, 633, 650, 657, 689, 747, 798, 815], "ζ = 1/2*": [71, 73, 104, 107, 123, 128, 135, 140, 152, 163, 183, 183, 196, 226, 231, 251, 273, 310, 318, 348, 352, 409, 410, 412, 420, 452, 468, 486, 614, 629, 632, 642, 721, 741, 810, 815], "ζ = 1": [64, 69, 85, 95, 96, 130, 131, 134, 147, 148, 149, 175, 194, 207, 241, 261, 272, 290, 311, 341, 394, 408, 411, 424, 431, 439, 484, 513, 548, 652, 657, 686, 690, 705, 818, 826]}, "(0, ζ, 0)": {"ζ = 0": [0, 0, 0, 105, 106, 126, 140, 154, 162, 168, 170, 178, 189, 193, 232, 275, 316, 321, 325, 332, 342, 359, 384, 415, 436, 471, 487, 542, 544, 650, 652, 657, 689, 720, 815, 825], "ζ = 1/2*": [38, 43, 70, 98, 109, 114, 137, 142, 152, 158, 170, 174, 192, 203, 235, 272, 291, 304, 312, 334, 374, 382, 399, 414, 437, 460, 486, 528, 546, 651, 654, 671, 689, 716, 816, 826], "ζ = 1": [64, 69, 85, 95, 96, 130, 131, 134, 147, 148, 149, 175, 194, 207, 241, 261, 272, 290, 311, 341, 394, 408, 411, 424, 431, 439, 484, 513, 548, 652, 657, 686, 690, 705, 818, 826]}, "(0, 0, ζ)": {"ζ = 0": [0, 0, 0, 105, 106, 126, 136, 158, 168, 168, 178, 189, 190, 227, 232, 256, 279, 316, 321, 337, 342, 359, 404, 415, 429, 436, 471, 536, 633, 641, 650, 657, 689, 743, 798, 815], "ζ = 1/4*": [52, 60, 100, 103, 120, 127, 136, 139, 154, 166, 190, 195, 219, 238, 244, 266, 293, 318, 324, 330, 348, 354, 400, 407, 429, 452, 466, 502, 616, 634, 647, 651, 697, 742, 808, 810], "ζ = 1/2": [83, 83, 99, 99, 116, 116, 124, 124, 174, 174, 193, 193, 240, 240, 290, 290, 313, 313, 328, 328, 361, 361, 381, 381, 451, 451, 475, 475, 601, 601, 648, 648, 725, 725, 808, 808]}}, "density_of_states": {"bin_width_cm-1": 50, "percent_of_modes": [1, 7, 14, 12, 7, 6, 10, 6, 8, 7, 1, 2, 6, 4, 3, 1, 5]}, "mean_frequency_cm-1": 354, "mean_frequency_by_element_cm-1": {"Gd": 139, "Ta": 184, "O": 451}, "debye_temperature_of_the_mean_frequency_K": 680, "widest_gap_cm-1": 0, "zero_point_energy_meV_per_atom": 65.9, "vibrational_free_energy_meV_per_atom": {"50 K": 66, "100 K": 64, "200 K": 54, "298 K": 36, "600 K": -54, "1000 K": -228}, "vibrational_entropy_J_per_K_mol_atoms": {"50 K": 1.5, "100 K": 5.5, "200 K": 13.8, "298 K": 20.7, "600 K": 35.6, "1000 K": 47.7}, "isochoric_heat_capacity_J_per_K_mol_atoms": {"50 K": 3.4, "100 K": 8.5, "200 K": 15.4, "298 K": 19.1, "600 K": 23.1, "1000 K": 24.2}, "isochoric_specific_heat_at_298_K_J_per_g_K": 0.285, "mean_on_site_force_constant_N_per_m": {"Gd": 214, "Ta": 616, "O": 227}, "rms_displacement_along_one_axis_at_298_K_Å": {"Gd": 0.063, "Ta": 0.058, "O": 0.078}, "rms_displacement_along_one_axis_at_0_K_Å": {"Gd": 0.03, "Ta": 0.027, "O": 0.055}, "rms_displacement_by_axis_at_298_K_Å": {"Gd": {"a": 0.064, "b": 0.063, "c": 0.066}, "Ta": {"a": 0.059, "b": 0.063, "c": 0.054}, "O": {"a": 0.079, "b": 0.077, "c": 0.079}}}, "structure": {"cell": {"a": 7.052, "b": 11.092, "c": 5.087, "beta": 130.34}, "sites": [["Gd", "4e", 0, 0.1317, 0.25], ["Ta", "4e", 0, 0.6006, 0.25], ["O", "8f", 0.1547, 0.2917, 0.6607], ["O", "8f", 0.2394, 0.4685, 0.2075]], "relaxed_in": "r²SCAN", "starting_structure": "a calculated one from the Materials Project"}, "ground_state": {"method": "r²SCAN", "program": "dft", "energy_above_hull_meV_per_atom": 0, "magnetic_order": "antiferromagnetic"}, "notes_on_the_results": {"notes": ["The zone's boundary is listed only where a wave doubles the cell. The softest mode there has 47% of its kinetic energy on Gd and 46% on Ta, and moves the atoms mostly along a.", "The spectrum has no gap wider than 6 cm⁻¹.", "The forces are those of its calculated antiferromagnetic order at 0 K."]}, "run_times": {"this_property": ["r²SCAN single point, 21 runs (12 atoms, 72 k-points, spin-polarised): 44 s to 1.9 min each on 4 vCPUs (AMD EPYC), summing to 20 min.", "r²SCAN single point, 64 runs (24 atoms, 36 k-points, spin-polarised): 25 to 99 s each on 16 vCPUs, summing to 59 min.", "PBEsol single point (12 atoms, 60 k-points, spin-polarised): 18 s on 4 vCPUs (AMD EPYC).", "PBEsol single point (12 atoms, 288 k-points, spin-polarised): 13 s on 16 vCPUs (AMD EPYC).", "PBEsol relaxation (12 atoms, 60 k-points, spin-polarised, 9 steps): 2.2 min on 4 vCPUs (AMD EPYC).", "PBEsol single point with band energies, 2 runs (12 atoms, 288 k-points, spin-polarised): 16 s (bands at 25 k-points) and 17 s (bands at 111 k-points) on 16 vCPUs (AMD EPYC).", "PBEsol DFPT permittivity and Born charges with their ground state (12 atoms, 60 k-points, 72-point k-mesh for the field's response in a reduced basis, spin-polarised): 65 s on 16 vCPUs (AMD EPYC).", "phonopy, phonon spectrum and thermal properties from given force constants (12 atoms): 6 s on 4 vCPUs (AMD EPYC).", "phonopy, phonon density of states from given force constants (12 atoms): 3 s on 4 vCPUs (AMD EPYC).", "phonopy, phonon dispersion from given force constants (12 atoms): 1 s on 4 vCPUs (AMD EPYC).", "Together these used 18 vCPU-hours."]}}